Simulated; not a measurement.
{"formula": "C12H10N2PtS2", "space_group": "C2/c", "property": "Bader charges", "method": {"name": "r²SCAN+rVV10, with Bader's analysis of the density", "program": "our DFT code", "known_error": "In our tests on over 100 crystals, our DFT code's and VASP's mean charges of an element differed by 0.01 e in the median, and by about 0.3 e at most, in perchlorates, where our DFT code's match a calculation with all the electrons."}, "notes": ["Sites are numbered by element in the order of the structure's list, and are given only where an element's atoms differ by 0.05 e or more.", "A Bader charge is not an oxidation state: in a salt it's usually smaller, and in an alloy it also counts how the atoms share the space.", "Our own script averages the atoms' charges, and gives any maximum of the density on a bond between two like atoms of a non-metal or metalloid to those atoms.", "The values leave out spin–orbit coupling."], "caution": "The crystal's structure or ground state is in some doubt; see the notes after the results.", "values": {"mean_charges_e": {"N": -1.26, "H": 0.08, "Pt": 0.51, "C": 0.13, "S": -0.18}, "charges_of_unlike_sites_e": {"C1": -0.19, "C2": 0.48, "C3": 0.0, "C4": 0.5, "C5": -0.01, "C6": -0.01}, "mean_basin_volumes_Å3": {"N": 11.1, "H": 6.7, "Pt": 21.7, "C": 10.3, "S": 27.8}}, "structure": {"cell": {"a": 16.264, "b": 11.469, "c": 6.887, "beta": 114.57}, "sites": [["N", "8f", 0.085, 0.0597, 0.2843], ["H", "8f", 0.066, 0.2334, 0.7681], ["H", "8f", 0.0808, 0.4531, 0.7743], ["H", "8f", 0.2002, 0.1549, 0.3377], ["H", "8f", 0.2048, 0.4822, 0.1376], ["H", "8f", 0.2262, 0.2165, 0.8198], ["Pt", "4e", 0, 0.1971, 0.25], ["C", "8f", 0.0434, 0.4671, 0.2645], ["C", "8f", 0.0472, 0.048, 0.7682], ["C", "8f", 0.0975, 0.1488, 0.7832], ["C", "8f", 0.1725, 0.0677, 0.3201], ["C", "8f", 0.1869, 0.1394, 0.8146], ["C", "8f", 0.2252, 0.0291, 0.8354], ["S", "8f", 0.1016, 0.3374, 0.2857]], "relaxed_in": "r²SCAN+rVV10", "starting_structure": "a measured one from the Crystallography Open Database"}, "ground_state": {"method": "r²SCAN+rVV10", "program": "our DFT code", "energy_above_hull_meV_per_atom": 212, "magnetic_order": "none"}, "notes_on_the_results": {"notes": ["The remaining notes are on the crystal's structure and ground state.", "Its volume ends 5% smaller than in the measured structure from which it began. The calculation leaves out thermal and zero-point expansion.", "In our tests on crystals of molecules, so narrow a gap in r²SCAN+rVV10 was typically 25 to 40% narrower than HSE06's."]}, "run_times": {"this_property": ["Our DFT code, r²SCAN+rVV10 single point with Bader charges (54 atoms, 75 k-points): 31 s on 16 vCPUs (AMD EPYC)."]}}